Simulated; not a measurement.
{"formula": "CaCoF4", "space_group": "I4/mcm", "property": "effective masses", "method": {"name": "r²SCAN+U without spin–orbit coupling or phonons, as the bare bands' conductivity masses, averaged over each edge's carriers at 300 K", "program": "The DFT code and BoltzTraP2 26.3.1"}, "notes": ["A carrier's mass is the harmonic mean over directions.", "The distance to the next band is the least at one k-point, among the states within 0.1 eV of the edge.", "The moments are held in their order, which a real crystal may have lost at 300 K. Another order, even of nearly the same energy, can halve or double a heavy mass.", "Values are capped at 50 mₑ. A heavier mass is only rough, and the interpolation's noise can make it far too light.", "These masses can depend strongly on the U, and with the same U two codes differed by a quarter in one of our tests. Real carriers in such a crystal may hop as small polarons, which are left out.", "Coordinates of k are in the reciprocal axes of the conventional cell.", "The remaining notes are on the crystal's structure and ground state.", "In our tests on five chlorides and bromides, the gap in r²SCAN with a U was up to 1.5 eV too narrow. We have tested no fluoride, whose gap may be several eV too narrow.", "r²SCAN+U can choose the wrong magnetic order, or give one to a crystal that really has none."], "caution": "Some of these results are doubtful; see the notes after them.", "structure": {"cell": {"a": 5.312, "c": 10.499}, "sites": [["Ca", "4a", 0, 0, 0.25], ["Co", "4d", 0, 0.5, 0], ["F", "16l", 0.2037, 0.7037, 0.1232]], "relaxed_in": "r²SCAN+U (U = 2.3 eV on Co)", "starting_structure": "a calculated one from the Alexandria database"}, "values": {"electron_mass_mₑ": 3.0, "electron_masses_by_direction_mₑ": {"in the ab plane": 2.6, "along c": 4.1}, "electron_density_of_states_mass_mₑ": 2.5, "effective_density_of_conduction_states_at_300_K_per_cm3": 9.7e+19, "conduction_bottom_at": "Γ", "distance_to_the_next_conduction_band_of_its_spin_eV": 0.17, "hole_mass_mₑ": 27, "hole_masses_by_direction_mₑ": {"in the ab plane": 19, "along c": "over 50"}, "hole_density_of_states_mass_mₑ": 18, "effective_density_of_valence_states_at_300_K_per_cm3": 2e+21, "valence_top_at": "zone-boundary point k = (0, 0, 1)", "distance_to_the_next_valence_band_of_its_spin_eV": 0.13}, "ground_state": {"method": "r²SCAN+U", "program": "dft", "energy_above_hull_meV_per_atom": 46, "magnetic_order": "antiferromagnetic"}, "notes_on_the_results": {"notes": ["Holes, whose edge lies at the zone-boundary point k = (0, 0, 1): 19.1 mₑ in the ab plane and 190 along c, with a harmonic mean of 27.2. Their density-of-states mass, with all bands and valleys, is 18.5 mₑ. At the edge's own wavevector, the next band of its spin lies 0.30 eV lower. Among the states within 0.1 eV of the edge, that vertical distance falls to about 0.13 eV.", "The remaining notes are on the crystal's structure and ground state.", "Another structure of this formula, one from Alexandria in space group I4_1/a, lies 21 meV per atom below the crystal."], "on_the_method": {"known_error": "We have no test on magnets or on bands as narrow as its holes', whose masses depend strongly on the functional and the U, and whose real carriers often hop as small polarons."}}, "run_times": {"this_property": ["r²SCAN+U single point with band energies, 5 runs (12 atoms, 245 k-points, spin-polarised): from 9 s (bands at 22 k-points) to 25 s (bands at 320 k-points) on 16 vCPUs (AMD EPYC), summing to 87 s.", "BoltzTraP2, band interpolation and Boltzmann transport (12 atoms, 10 bands, 149 irreducible k-points): 10 s on 4 vCPUs (AMD EPYC).", "Together these used 24 vCPU-minutes."]}}